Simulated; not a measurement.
{"formula": "Pd2PtTe6", "space_group": "C2/m", "property": "band gap", "method": {"name": "HSE06, without phonons or spin–orbit coupling, but for the values that name the coupling", "program": "dft", "known_error": "In our tests HSE06 closed several narrow gaps, of up to 0.3 eV, and an optical one of 0.75 eV. A zero can also be false where the real crystal has a lower symmetry."}, "notes": ["The calculation keeps the crystal's symmetry, so it could miss a gap that needs orbitals or charges to order, or atoms to pair."], "values": {"band_gap_eV": 0.0, "band_gap_with_spin_orbit_eV": 0.0}, "structure": {"cell": {"a": 16.662, "b": 3.974, "c": 7.323, "beta": 98.07}, "sites": [["Pd", "4i", 0.3333, 0, 0.668], ["Pt", "2a", 0, 0, 0], ["Te", "4i", 0.1618, 0, 0.0818], ["Te", "4i", 0.1712, 0, 0.5822], ["Te", "4i", 0.4956, 0, 0.7528]], "relaxed_in": "r²SCAN+rVV10", "starting_structure": "a calculated one from the Alexandria database"}, "ground_state": {"method": "r²SCAN+rVV10", "program": "dft", "energy_above_hull_meV_per_atom": 53, "band_gap_eV": 0.0, "band_gap_with_spin_orbit_eV": 0.0, "magnetic_order": "none"}, "notes_on_the_results": {"notes": ["When HSE06 is made self-consistent with spin–orbit coupling, there is still no gap."]}, "run_times": {"this_property": ["HSE06 single point with band energies (9 atoms, 80 k-points, bands at 10 k-points): 33 s on 16 vCPUs (AMD EPYC).", "HSE06 single point (9 atoms, 80 k-points): 28 s on 16 vCPUs (AMD EPYC).", "r²SCAN+SOC single point with band energies (9 atoms, 120 k-points, with a search for the band edges over many further k-points): 28 s on 16 vCPUs (AMD EPYC).", "HSE06+SOC single point with band energies (9 atoms, 80 k-points, bands at 3 k-points): 3.3 min on 32 vCPUs (AMD EPYC).", "r²SCAN single point (9 atoms, 48 k-points): 17 s on 4 vCPUs (Intel Xeon).", "r²SCAN single point (9 atoms, 450 k-points): 15 s on 16 vCPUs (AMD EPYC).", "r²SCAN single point with band energies (9 atoms, 200 k-points, bands at 282 k-points): 13 s on 16 vCPUs (AMD EPYC).", "Together these used 2.3 vCPU-hours."]}}